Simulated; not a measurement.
{"formula": "MgCd3Te4", "space_group": "Amm2", "property": "Raman spectrum", "method": {"name": "harmonic modes at Γ, from force constants by displacements in r²SCAN+rVV10, and Born charges and Raman tensors by perturbation theory in r²SCAN, with Placzek's formula for a powder's areas at 532 nm and 300 K, off resonance", "program": "The DFT code, with our own scripts for the modes, their symmetries and their areas", "known_error": "In our tests on 40 insulators, half of 110 measured Raman lines were met within 1.4%, and nine in ten within 7%; the line of largest area was the one that is measured strongest in 8 of 10 crystals (whose spectra we took from memory), and no efficiency was set against a measured one."}, "notes": ["Strongest means of largest area. Widths aren't calculated, and a narrow line may stand taller.", "Only a few kinds of bond are examined in naming a mode's motion, so it may also stretch others.", "The values leave out spin–orbit coupling.", "The remaining notes are on the crystal's structure and ground state.", "The gap in r²SCAN+rVV10 is typically 20 to 30% too narrow, by our tests.", "With spin–orbit coupling a gap in r²SCAN+rVV10 is usually too narrow, so it needn't be nearer the real one than the gap without."], "caution": "Some of these results are doubtful; see the notes after them.", "values": {"lines_allowed_by_symmetry": 21, "strongest_line_cm-1": 115, "strongest_line_percent_of_area": 23, "strongest_line_efficiency_1e-9_per_cm_per_sr": 44, "total_efficiency_1e-9_per_cm_per_sr": 190, "lines": [{"frequency_cm-1": 27, "symmetry": "A2", "area_percent_of_strongest": null, "kinetic_energy_and_motion": "Cd 53%, Te 47%"}, {"frequency_cm-1": 27, "symmetry": "B2", "area_percent_of_strongest": null, "kinetic_energy_and_motion": "Cd 50%, Te 49%"}, {"frequency_cm-1": 29, "symmetry": "B1", "area_percent_of_strongest": null, "kinetic_energy_and_motion": "Te 50%, Cd 48%"}, {"frequency_cm-1": 30, "symmetry": "A1", "area_percent_of_strongest": null, "kinetic_energy_and_motion": "Te 56%, Cd 39%"}, {"frequency_cm-1": 38, "symmetry": "B2", "area_percent_of_strongest": null, "kinetic_energy_and_motion": "Te 51%, Cd 44%"}, {"frequency_cm-1": 41, "symmetry": "B1", "area_percent_of_strongest": null, "kinetic_energy_and_motion": "Te 67%, Cd 21%"}, {"frequency_cm-1": 109, "symmetry": "A1", "area_percent_of_strongest": 29, "kinetic_energy_and_motion": "Cd 53%, Te 46%"}, {"frequency_cm-1": 115, "symmetry": "B2", "area_percent_of_strongest": 100, "kinetic_energy_and_motion": "Te 68%, Cd 30%"}, {"frequency_cm-1": 128, "symmetry": "A1", "area_percent_of_strongest": 59, "kinetic_energy_and_motion": "Te 99%"}, {"frequency_cm-1": 135, "symmetry": "A1", "area_percent_of_strongest": 45, "kinetic_energy_and_motion": "Cd 76%, Te 24%; stretches Cd–Te"}, {"frequency_cm-1": 141, "symmetry": "B1", "area_percent_of_strongest": 38, "kinetic_energy_and_motion": "Cd 51%, Te 49%; stretches Cd–Te"}, {"frequency_cm-1": 141, "symmetry": "B2", "area_percent_of_strongest": 32, "kinetic_energy_and_motion": "Cd 50%, Te 50%; stretches Cd–Te"}, {"frequency_cm-1": 141, "symmetry": "A1", "area_percent_of_strongest": 39, "kinetic_energy_and_motion": "Cd 50%, Te 50%; stretches Cd–Te"}, {"frequency_cm-1": 143, "symmetry": "A2", "area_percent_of_strongest": 10, "kinetic_energy_and_motion": "Te 53%, Cd 47%; stretches Cd–Te"}, {"frequency_cm-1": 144, "symmetry": "B2", "area_percent_of_strongest": 14, "kinetic_energy_and_motion": "Te 54%, Cd 46%; stretches Cd–Te"}, {"frequency_cm-1": 145, "symmetry": "A1", "area_percent_of_strongest": 46, "kinetic_energy_and_motion": "Te 59%, Cd 41%; stretches Cd–Te"}, {"frequency_cm-1": 147, "symmetry": "B1", "area_percent_of_strongest": 9, "kinetic_energy_and_motion": "Te 59%, Cd 41%; stretches Cd–Te"}, {"frequency_cm-1": 149, "symmetry": "B2", "area_percent_of_strongest": 2, "kinetic_energy_and_motion": "Te 60%, Cd 40%; stretches Cd–Te"}, {"frequency_cm-1": 245, "symmetry": "B1", "area_percent_of_strongest": 3, "kinetic_energy_and_motion": "Mg 84%, Te 16%; stretches Mg–Te"}, {"frequency_cm-1": 250, "symmetry": "B2", "area_percent_of_strongest": 4, "kinetic_energy_and_motion": "Mg 89%; stretches Mg–Te"}, {"frequency_cm-1": 256, "symmetry": "A1", "area_percent_of_strongest": 3, "kinetic_energy_and_motion": "Mg 91%; stretches Mg–Te"}], "optical_modes_by_where_symmetry_allows_them": {"Raman": "2A2", "Raman and infrared": "7A1 + 5B1 + 7B2"}, "mean_electronic_permittivity": 6.71}, "structure": {"cell": {"a": 4.596, "b": 9.184, "c": 12.992}, "sites": [["Mg", "2a", 0, 0, 0], ["Cd", "2a", 0, 0, 0.498], ["Cd", "4e", 0.5, 0.2488, 0.249], ["Te", "2b", 0.5, 0, 0.1212], ["Te", "2b", 0.5, 0, 0.6239], ["Te", "4d", 0, 0.247, 0.8752]], "relaxed_in": "r²SCAN+rVV10", "starting_structure": "a calculated one, made by putting other elements into a structure from the Materials Project or the Crystallography Open Database and relaxing it with the learned potential PET-OMat"}, "ground_state": {"method": "r²SCAN+rVV10", "program": "dft", "energy_above_hull_meV_per_atom": 2, "magnetic_order": "none"}, "notes_on_the_results": {"notes": ["Its lines under 50 cm⁻¹ aren't counted among the strongest, in the shares or in the efficiencies. They lie close to the laser's own line, and their areas go nearly as the inverse square of an unsure frequency. As calculated, and in percent of the strongest line above 50 cm⁻¹, those areas are 49 at 27, 35 at 27, 64 at 29, 322 at 30, 415 at 38 and 655 at 41 cm⁻¹.", "In the vibration at 115 cm⁻¹, with the largest move of an atom taken as 0.1 Å, the first-order changes of length include −0.03 to +0.03 Å for Mg–Te (2.79 Å long) and −0.09 to +0.09 Å for Cd–Te (2.82 Å long).", "For the three strongest lines above 50 cm⁻¹, the sites with at least 15% of the kinetic energy are: Te3 (40%), Cd2 (16%) and Te1 (16%) in the B2 line at 115 cm⁻¹; Te3 (50%), Te1 (30%) and Te2 (19%) in the A1 line at 128 cm⁻¹; Cd2 (41%), Te2 (27%) and Te1 (21%) in the A1 line at 145 cm⁻¹. An element's sites are numbered in the structure's order.", "With a least direct gap of only 1.53 eV in r²SCAN+rVV10, the Raman strengths are rough, and in our test a gap of 1.2 eV gave ZnO the wrong strongest line. They grow fast as a gap narrows, so any error in the gap shows in them, and a laser of 2.33 eV that is near the real gap, or above it, gives other strengths, by resonance.", "Polar modes are given at their transverse frequencies, with only the Raman area that is scattered within about 15 cm⁻¹ of those. Their longitudinal and oblique waves scatter at other frequencies, up to 267 cm⁻¹, and are left out of the lines, the total and the shares.", "A separate calculation of its harmonic spectrum, by frozen waves, found no imaginary mode at its own wavevectors."]}, "run_times": {"this_property": ["r²SCAN+rVV10 finite-difference Γ-point phonons with their ground state (8 atoms, 54 k-points): 58 s on 16 vCPUs (AMD EPYC).", "r²SCAN DFPT permittivity and Born charges with their ground state (8 atoms, 54 k-points, 250-point k-mesh for the density and further k-points of its own for the field's response): 83 s on 16 vCPUs (AMD EPYC).", "r²SCAN DFPT Raman tensors and χ⁽²⁾ with their ground state (8 atoms, 45 k-points, 360-point k-mesh for the density and further k-points of its own for the field's response): 10 min on 16 vCPUs (AMD EPYC).", "Together these used 3.4 vCPU-hours."]}}